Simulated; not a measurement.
{"formula": "Mn2VBr6", "space_group": "C2/m", "property": "effective masses", "method": {"name": "r²SCAN+U+rVV10 without spin–orbit coupling or phonons, as the bare bands' conductivity masses, averaged over each edge's carriers at 300 K", "program": "The DFT code and BoltzTraP2 26.3.1"}, "notes": ["A carrier's mass is the harmonic mean over directions.", "The distance to the next band is the least at one k-point, among the states within 0.1 eV of the edge.", "The moments are held in their order, which a real crystal may have lost at 300 K. Another order, even of nearly the same energy, can halve or double a heavy mass.", "Values are capped at 50 mₑ. A heavier mass is only rough, and the interpolation's noise can make it far too light.", "These masses can depend strongly on the U, and with the same U two codes differed by a quarter in one of our tests. Real carriers in such a crystal may hop as small polarons, which are left out.", "The remaining notes are on the crystal's structure and ground state.", "In our tests on five chlorides and bromides, the gap in r²SCAN with a U was up to 1.5 eV too narrow.", "r²SCAN+U+rVV10 can choose the wrong magnetic order, or give one to a crystal that really has none."], "caution": "Some of these results are doubtful; see the notes after them.", "values": {"electron_mass_mₑ": 2.0, "electron_masses_by_direction_mₑ": {"along b": 0.66, "at 17° from the normal to the ab plane": "over 50", "at 17° from a": "over 50"}, "electron_mass_within_layers_mₑ": 1.3, "electron_density_of_states_mass_mₑ": 4.5, "effective_density_of_conduction_states_at_300_K_per_cm3": 2.4e+20, "distance_to_the_next_conduction_band_of_its_spin_eV": 0.15, "hole_mass_mₑ": 7.4, "hole_masses_by_direction_mₑ": {"along b": 3.4, "at 22° from [101]": 9.7, "at 20° from [10−1]": "over 50"}, "hole_mass_within_layers_mₑ": 5.0, "hole_density_of_states_mass_mₑ": 5.3, "effective_density_of_valence_states_at_300_K_per_cm3": 3e+20, "distance_to_the_next_valence_band_of_its_spin_eV": 0.08}, "structure": {"cell": {"a": 16.67, "b": 3.842, "c": 7.657, "beta": 103.36}, "sites": [["Mn", "4i", 0.3343, 0, 0.6692], ["V", "2a", 0, 0, 0], ["Br", "4i", 0.1635, 0, 0.0841], ["Br", "4i", 0.1677, 0, 0.5782], ["Br", "4i", 0.4998, 0, 0.7603]], "relaxed_in": "r²SCAN+U+rVV10 (U = 1.7 eV on Mn and 1 eV on V)", "starting_structure": "a calculated one from the Alexandria database"}, "ground_state": {"method": "r²SCAN+U+rVV10", "program": "dft", "energy_above_hull_meV_per_atom": 0, "magnetic_order": "antiferromagnetic"}, "notes_on_the_results": {"notes": ["Electrons: 0.66 mₑ along b, 100 at 17° from the normal to the ab plane and 330 at 17° from a, with a harmonic mean of 1.96. Within the layers the mass runs from 0.66 mₑ along b to 120 at 22° from [101], with a harmonic mean of 1.31, or 1.30 with the heavier counted as 50. Their density-of-states mass, with all bands and valleys, is 4.48 mₑ. At the edge's own wavevector, the next band of its spin lies 0.24 eV higher. Among the states within 0.1 eV of the edge, that vertical distance falls to about 0.15 eV.", "Holes: 3.39 mₑ along b, 9.72 at 22° from [101] and 140 at 20° from [10−1], with a harmonic mean of 7.41. Within the layers the mass runs from 3.39 mₑ along b to 9.72 at 22° from [101], with a harmonic mean of 5.03. Their density-of-states mass, with all bands and valleys, is 5.29 mₑ. At the edge's own wavevector, the next band of its spin lies 0.22 eV lower. Among the states within 0.1 eV of the edge, that vertical distance falls to about 0.08 eV.", "The magnetic cell is twice as large as the crystal's primitive cell. That folds the bands, so the next band can be the same one, brought from another wavevector.", "The remaining notes are on the crystal's structure and ground state.", "In rougher runs, whose k-points may differ, another magnetic order lies only 1.9 meV per Mn or V atom above the one that is given, and has a gap in r²SCAN+U+rVV10 that is about 0.4 eV wider."], "on_the_method": {"known_error": "We have no test on magnets or on bands as narrow as its holes', whose masses depend strongly on the functional and the U, and whose real carriers often hop as small polarons."}}, "run_times": {"this_property": ["r²SCAN+U+rVV10 single point with band energies, 6 runs (18 atoms, 80 k-points, spin-polarised): from 9 s (bands at 1 k-point) to 90 s (bands at 251 k-points) on 16 vCPUs, summing to 4.8 min.", "BoltzTraP2, band interpolation and Boltzmann transport (18 atoms, 14 bands, 534 irreducible k-points): 6 s on 4 vCPUs (AMD EPYC).", "Together these used 78 vCPU-minutes."]}}